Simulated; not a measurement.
{"material": "amorphous Hf₀.₈Y₀.₂O₁.₉ on SiGe", "family": "amorphous insulators on silicon, germanium and other cubic channels", "design": {"channel": "SiGe", "host": "Hf", "guest": "Y", "share": 0.2, "nitrogen": 0}, "what": "one cell of amorphous Hf₀.₈Y₀.₂O₁.₉", "formula": "Hf24Y6O57", "method": "Quenched from the melt with the learned potential PET-MAD, which also gave the vibrations, and relaxed with its cell in r²SCAN (our DFT code). The gap with vibrations is from one snapshot, so its difference from the gap at rest is noisy. A gap is at Γ. It passes over one filled level for every 20 anions, and up to as many empty ones that are spread over fewer than ten atoms. The optical permittivity is from r²SCAN in VASP.", "check_against_measurements": {"summary": "This method failed its check, against internal photoemission from one group on 12 channels and photoemission from seven groups on silicon. Between channels, a change in the insulator's conduction edge over the channel's valence edge was 0.68 eV off (root mean square), where 0.5 was allowed and predicting no change gives 0.70. A change of insulator was 0.69 eV off for electrons, against 0.64, and 0.87 for holes, against 0.92. Without silica, both were about twice as far off as predicting no change. Against internal photoemission, the conduction edges of insulators other than silica lay 0.5 eV too low on silicon, on average, and 0.5 eV too high on germanium. Barriers for holes were 0.7 eV too high on average, and Al₂O₃'s and HfO₂'s on silicon 0.9 to 2.3 eV too high. Nine of the alloy channels weren't compared, SiGe among them. The channel's gap, which the barrier for electrons subtracts, is unchecked, as are the density, the permittivity and the bonds.", "properties": {}}, "caveats": ["By our own rule, a cell is partly crystallised if its cations' strongest Bragg peak is over half a perfect crystal's. Glassy ones have 0.15 to 0.4 of it, and some lie between.", "The hybrid's gaps of these glasses can miss those of real films by about 2 eV either way. Silica's is 9.9 eV against a measured 8.9 (Afanas'ev and Stesmans, 2000)."], "quench_ps": 14.4, "partly_crystallised": true, "density_g_cm3": 8.014, "optical_permittivity_zz": 3.833, "gap_ev": {"r2scan": 4.673, "hse06": 5.712, "dielectric_dependent_pbe0": 6.562, "dielectric_dependent_pbe0_with_vibrations": 6.389}, "cations": {"Hf": {"anions_around": 6.042, "median_bond_angstrom": 2.083}, "Y": {"anions_around": 6.667, "median_bond_angstrom": 2.287}}, "largest_force_left_ev_angstrom": 0.036, "structure_from_learned_potential": {"lattice_angstrom": [[10.58, 0.0, 0.0], [0.0, 10.58, 0.0], [0.0, 0.0, 10.58]], "sites_fractional": [["O", 0.2761, 0.6387, 0.6353], ["O", 0.0726, 0.4082, 0.4989], ["Hf", 0.2231, 0.4297, 0.3724], ["O", 0.8786, 0.6184, 0.1225], ["Hf", 0.8756, 0.0582, 0.2184], ["O", 0.9917, 0.0574, 0.0702], ["Hf", 0.4938, 0.5651, 0.2283], ["O", 0.114, 0.3854, 0.7809], ["O", 0.8507, 0.3192, 0.5282], ["Hf", 0.9255, 0.6758, 0.2968], ["O", 0.8184, 0.7766, 0.4322], ["O", 0.5822, 0.4818, 0.6372], ["Hf", 0.5133, 0.268, 0.2075], ["O", 0.3364, 0.6115, 0.3643], ["Hf", 0.968, 0.4321, 0.6644], ["O", 0.4731, 0.1304, 0.0697], ["O", 0.9533, 0.5817, 0.7913], ["O", 0.8546, 0.9295, 0.6518], ["O", 0.4952, 0.7491, 0.5508], ["O", 0.5776, 0.5736, 0.4053], ["O", 0.8955, 0.2856, 0.7591], ["O", 0.8856, 0.7976, 0.9111], ["O", 0.9568, 0.3865, 0.0196], ["O", 0.1024, 0.5677, 0.2728], ["O", 0.3212, 0.8966, 0.273], ["Hf", 0.6651, 0.1013, 0.9574], ["Hf", 0.9763, 0.926, 0.4938], ["Y", 0.0181, 0.217, 0.9203], ["Hf", 0.8651, 0.7334, 0.7131], ["O", 0.3464, 0.4025, 0.5083], ["O", 0.9949, 0.1142, 0.5737], ["O", 0.4558, 0.4545, 0.8488], ["Hf", 0.3067, 0.7265, 0.959], ["O", 0.0656, 0.7957, 0.3549], ["O", 0.629, 0.7093, 0.2191], ["O", 0.1789, 0.248, 0.3504], ["Y", 0.2475, 0.0548, 0.3832], ["Hf", 0.2016, 0.8036, 0.6651], ["Y", 0.3218, 0.0712, 0.8788], ["O", 0.5485, 0.0371, 0.8136], ["Hf", 0.4711, 0.9606, 0.1588], ["Hf", 0.7427, 0.7617, 0.0649], ["O", 0.0368, 0.0465, 0.3403], ["O", 0.8279, 0.5129, 0.3402], ["O", 0.6018, 0.948, 0.5427], ["O", 0.3518, 0.908, 0.0142], ["O", 0.378, 0.3953, 0.2389], ["O", 0.3753, 0.6781, 0.1327], ["Hf", 0.2764, 0.3804, 0.8665], ["O", 0.2341, 0.5475, 0.961], ["O", 0.6611, 0.1767, 0.6041], ["Hf", 0.9961, 0.2371, 0.4234], ["O", 0.4552, 0.7235, 0.8369], ["O", 0.7156, 0.1504, 0.1454], ["Hf", 0.2172, 0.7322, 0.258], ["O", 0.6248, 0.9119, 0.0411], ["O", 0.6827, 0.6092, 0.9666], ["O", 0.8665, 0.8577, 0.1841], ["O", 0.0211, 0.7653, 0.6074], ["O", 0.1322, 0.7693, 0.0856], ["O", 0.6749, 0.7443, 0.7327], ["O", 0.8105, 0.0561, 0.4084], ["O", 0.8283, 0.078, 0.8653], ["Hf", 0.0361, 0.9008, 0.9699], ["O", 0.6276, 0.2919, 0.3686], ["Y", 0.5392, 0.2863, 0.7319], ["O", 0.6016, 0.4292, 0.1496], ["Hf", 0.6307, 0.7863, 0.4136], ["O", 0.3455, 0.9206, 0.7181], ["Y", 0.0284, 0.5708, 0.9777], ["O", 0.2248, 0.2428, 0.9764], ["O", 0.6023, 0.9363, 0.3036], ["O", 0.1157, 0.026, 0.8571], ["O", 0.1529, 0.7774, 0.8497], ["Hf", 0.5833, 0.588, 0.8173], ["Hf", 0.8322, 0.1241, 0.6767], ["Y", 0.8111, 0.4016, 0.1553], ["Hf", 0.4225, 0.5691, 0.5423], ["O", 0.1717, 0.9392, 0.5314], ["Hf", 0.6285, 0.0988, 0.4277], ["O", 0.9113, 0.2515, 0.2587], ["O", 0.351, 0.2357, 0.7578], ["O", 0.644, 0.2728, 0.901], ["O", 0.8243, 0.5614, 0.6007], ["Hf", 0.5292, 0.8778, 0.7055], ["O", 0.4502, 0.1185, 0.321], ["Hf", 0.7205, 0.4494, 0.4822]]}, "structure_after_r2scan": {"lattice_angstrom": [[10.646, 0.077, 0.083], [0.077, 10.406, -0.069], [0.083, -0.069, 10.718]], "sites_fractional": [["O", 0.2759, 0.6457, 0.6324], ["O", 0.0745, 0.4104, 0.5033], ["Hf", 0.2247, 0.4305, 0.377], ["O", 0.881, 0.6146, 0.1205], ["Hf", 0.8794, 0.0604, 0.2169], ["O", 0.9946, 0.0586, 0.0679], ["Hf", 0.4951, 0.567, 0.2312], ["O", 0.1113, 0.3991, 0.787], ["O", 0.8525, 0.3204, 0.5311], ["Hf", 0.9281, 0.6727, 0.293], ["O", 0.8195, 0.7775, 0.4273], ["O", 0.5825, 0.4827, 0.6357], ["Hf", 0.5147, 0.2678, 0.2133], ["O", 0.3375, 0.615, 0.3667], ["Hf", 0.9666, 0.435, 0.6649], ["O", 0.4781, 0.1305, 0.076], ["O", 0.9404, 0.5816, 0.7939], ["O", 0.8487, 0.9305, 0.6476], ["O", 0.4955, 0.7529, 0.5483], ["O", 0.5792, 0.575, 0.4052], ["O", 0.9, 0.2864, 0.758], ["O", 0.8839, 0.7996, 0.9126], ["O", 0.9548, 0.3801, 0.0189], ["O", 0.1053, 0.5646, 0.2755], ["O", 0.3207, 0.8968, 0.2713], ["Hf", 0.6651, 0.1038, 0.9556], ["Hf", 0.9763, 0.9234, 0.4914], ["Y", 0.0168, 0.2119, 0.9158], ["Hf", 0.8609, 0.7359, 0.7132], ["O", 0.3483, 0.4028, 0.5092], ["O", 0.9915, 0.1128, 0.5705], ["O", 0.4494, 0.4573, 0.843], ["Hf", 0.3069, 0.722, 0.9619], ["O", 0.0645, 0.7953, 0.3536], ["O", 0.6304, 0.7097, 0.2184], ["O", 0.1801, 0.2481, 0.3513], ["Y", 0.2493, 0.0537, 0.3866], ["Hf", 0.1965, 0.8095, 0.6718], ["Y", 0.3211, 0.0674, 0.879], ["O", 0.5471, 0.0374, 0.8148], ["Hf", 0.4719, 0.9568, 0.1575], ["Hf", 0.7451, 0.7595, 0.0645], ["O", 0.0381, 0.0465, 0.34], ["O", 0.8286, 0.5127, 0.3399], ["O", 0.6054, 0.9493, 0.5433], ["O", 0.3529, 0.9073, 0.0155], ["O", 0.3793, 0.3968, 0.2434], ["O", 0.3781, 0.6774, 0.1328], ["Hf", 0.2733, 0.379, 0.8661], ["O", 0.2343, 0.5423, 0.9715], ["O", 0.6619, 0.1812, 0.6021], ["Hf", 0.9973, 0.238, 0.4232], ["O", 0.453, 0.7232, 0.8365], ["O", 0.7259, 0.1574, 0.1366], ["Hf", 0.2179, 0.7306, 0.258], ["O", 0.6267, 0.912, 0.0415], ["O", 0.6792, 0.6095, 0.9667], ["O", 0.8694, 0.8583, 0.1803], ["O", 0.0199, 0.766, 0.6114], ["O", 0.1341, 0.7683, 0.0885], ["O", 0.6712, 0.744, 0.7341], ["O", 0.809, 0.0557, 0.4023], ["O", 0.827, 0.0793, 0.8623], ["Hf", 0.036, 0.8951, 0.9728], ["O", 0.6329, 0.2944, 0.3684], ["Y", 0.5343, 0.2848, 0.7304], ["O", 0.6015, 0.4288, 0.1511], ["Hf", 0.6331, 0.7874, 0.4122], ["O", 0.3446, 0.9215, 0.7182], ["Y", 0.0283, 0.5634, 0.9707], ["O", 0.2209, 0.2384, 0.9722], ["O", 0.6007, 0.9378, 0.3038], ["O", 0.1158, 0.0143, 0.8536], ["O", 0.1537, 0.7657, 0.8546], ["Hf", 0.5833, 0.5862, 0.8181], ["Hf", 0.83, 0.1268, 0.6752], ["Y", 0.8104, 0.3968, 0.1558], ["Hf", 0.4237, 0.5718, 0.5422], ["O", 0.1712, 0.9372, 0.5311], ["Hf", 0.6287, 0.0998, 0.4289], ["O", 0.9145, 0.2539, 0.2623], ["O", 0.3472, 0.2323, 0.7564], ["O", 0.6405, 0.2756, 0.895], ["O", 0.8239, 0.5659, 0.5988], ["Hf", 0.5279, 0.8776, 0.7028], ["O", 0.451, 0.1232, 0.3284], ["Hf", 0.7217, 0.45, 0.4818]]}, "run_times": ["r²SCAN and HSE06 on the channel's crystal in our DFT code (8 atoms): 40 s on 16 vCPUs (AMD EPYC).", "melt, quench and vibrations of the glass with PET-MAD, 6 runs (87 atoms): 1,227 to 1,283 s each on 4 vCPUs (AMD EPYC).", "r²SCAN relaxation of the glass in our DFT code, 6 runs (87 atoms): 89 to 566 s each on 16 vCPUs (AMD EPYC, Intel Xeon).", "levels of the glass in our DFT code, once with HSE06 and twice with dielectric-dependent PBE0, 6 runs (87 atoms): 328 to 394 s each on 16 vCPUs (AMD EPYC).", "melt and quench of the insulator on the channel with PET-MAD, 10 runs (220 atoms): 454 to 1,234 s each on 16 vCPUs (AMD EPYC, Intel Xeon).", "r²SCAN relaxation of the stack in our DFT code, 10 runs (220 atoms): 200 to 458 s each on 16 vCPUs (AMD EPYC)."]}